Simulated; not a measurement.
{"formula": "HfP2O7", "space_group": "Pa-3", "property": "spin–orbit splittings at the band edges", "method": {"name": "r²SCAN with spin–orbit coupling", "program": "dft", "known_error": "In our tests on 11 semiconductors with no atom heavier than tellurium, r²SCAN's split-off energies were typically 5% under the measured ones (in Carrier and Wei, arXiv:cond-mat/0403409), while its gaps are usually too narrow, and its spin splittings have had only one test against measurement (Sakano et al., arXiv:1205.3005)."}, "notes": ["The bands, and so the gap, were made self-consistent with spin–orbit coupling, with no atom moved.", "The crystal has an inversion, which with time reversal keeps every level twofold, so no band's spins are split.", "Coordinates of k are in the reciprocal axes of the conventional cell.", "The remaining notes are on the crystal's structure and ground state.", "The gap in r²SCAN is typically 20 to 30% too narrow, by our tests."], "caution": "The crystal's structure or ground state is in some doubt; see the notes after the results.", "values": {"r²SCAN_gap_without_the_coupling_eV": 6.02, "r²SCAN_gap_with_the_coupling_eV": 5.96, "valence_top_at": "near k = (0.42, 0, 0.17)", "conduction_bottom_at": "Γ", "valence_spin_splitting_meV": 0, "valence_spin_splitting_coefficient_α_eV_Å": 0, "conduction_split_off_energy_eV": 0.028, "conduction_spin_splitting_meV": 0, "conduction_spin_splitting_coefficient_α_eV_Å": 0}, "structure": {"cell": {"a": 8.427}, "sites": [["Hf", "4a", 0, 0, 0], ["P", "8c", 0.3922, 0.3922, 0.3922], ["O", "4b", 0.5, 0.5, 0.5], ["O", "24d", 0.0572, 0.7228, 0.4205]], "relaxed_in": "r²SCAN", "starting_structure": "a calculated one from the Materials Cloud three-dimensional crystals database, as copied in the data set Massive Atomic Diversity"}, "ground_state": {"method": "r²SCAN", "program": "dft", "energy_above_hull_meV_per_atom": 18, "magnetic_order": "none"}, "notes_on_the_results": {"notes": ["Without the coupling, the conduction edge at Γ is a threefold level. With it, the edge there is twofold, counting spins, and a fourfold level lies 28 meV higher, which is the split-off energy.", "Without the coupling, the valence edge isn't a threefold level that lies clear of the other bands, so it gets no split-off energy.", "The remaining notes are on the crystal's structure and ground state.", "The crystal lies 18 meV per atom above another structure of this formula, one from the Materials Project in space group P2_1/c."]}, "run_times": {"this_property": ["r²SCAN+SOC single point with band energies (40 atoms, 3×3×3 k-mesh, with a search for the band edges over many further k-points): 23 s on 16 vCPUs (AMD EPYC)."]}}